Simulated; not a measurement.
{"formula": "CaRh6SiSb3", "space_group": "P-6m2", "property": "orbital make-up of the electronic states", "method": {"name": "r²SCAN, with Löwdin's projections of the states", "program": "our DFT code", "known_error": "In our tests on 61 crystals, our DFT code and VASP agreed within 0.05 eV on a centre and 1 point on a share nine times in ten, but another choice of orbitals often changes a share by 10 to 60% of itself, and typically moves a centre by 0.1 eV, or by 0.3 for an early metal's d and 0.7 for a metal's p."}, "notes": ["Our DFT code projects the states on free atoms' orbitals, made orthogonal by Löwdin's method, and our own script averages over energy, so counts and shares are approximate.", "A shell's centre is the mean energy of the middle 80% of its filled states, over all its element's atoms, and its marks are the means around their 10% and 90% points. Its count includes its share of the bonds, so a formally empty shell has one too.", "Energies are from the Fermi level, and states are counted down to −12 eV, or −17 for Si 3p, Sb 5s and Sb 5p. A shell may have gaps between its marks, so its centre is a mean and needn't be a level. Weight in a distant band can pull a mark far out, and the centre too.", "Densities of states are of both spins, and are converged to about 5%, except beside narrow peaks and in dips. Those at the Fermi level are averaged over about 0.1 eV, so beside a steep edge they take in its tail.", "The rest of the states lies in shells that aren't named, such as most elements' outer s, or in no orbital, as between the atoms. Most metals' empty p shells aren't projected on, so their neighbours' counts and shares take in part of that weight.", "The empty d shell of Ca is projected on for the shares, and not for the counts.", "The d shell of Ca is wide enough to take in part of the neighbours' states, so its weight at the Fermi level can be too high.", "These states are calculated without spin–orbit coupling, which would split Sb 5p."], "structure": {"cell": {"a": 7.466, "c": 3.887}, "sites": [["Ca", "1a", 0, 0, 0], ["Rh", "3j", 0.5256, 0.4744, 0], ["Rh", "3k", 0.21, 0.79, 0.5], ["Si", "1c", "1/3", "2/3", 0], ["Sb", "3k", 0.811, 0.189, 0.5]], "relaxed_in": "r²SCAN", "starting_structure": "a calculated one from the Open Quantum Materials Database"}, "values": {"filled_shells": {"Rh 4d": {"electrons_per_atom": 8.5, "centre_eV": -2.79, "lower_mark_eV": -5.2, "upper_mark_eV": -1.1}, "Si 3p": {"electrons_per_atom": 2.6, "centre_eV": -4.58, "lower_mark_eV": -6.2, "upper_mark_eV": -1.9}, "Sb 5s": {"electrons_per_atom": 1.5, "centre_eV": -10.55, "lower_mark_eV": -12.1, "upper_mark_eV": -5.8}, "Sb 5p": {"electrons_per_atom": 3.4, "centre_eV": -4.37, "lower_mark_eV": -6.4, "upper_mark_eV": -1.5}}, "states_at_the_fermi_level_per_eV_per_atom": 0.38, "mean_states_per_eV_per_atom_in_ranges_from_the_fermi_level": {"−1.5 to 0 eV": 0.66, "−0.3 to 0 eV": 0.35, "0 to 0.3 eV": 0.5, "0 to 1.5 eV": 0.44}, "shares_at_the_fermi_level_percent": {"Rh 4d": 67, "Sb 5p": 18, "Ca 3d": 4, "Si 3p": 3, "Sb 5s": 2, "the rest": 6}, "states_at_the_fermi_level_per_eV_per_atom_of_its_element": {"Ca 3d": 0.16, "Rh 4d": 0.46, "Si 3p": 0.14, "Sb 5s": 0.03, "Sb 5p": 0.25}}, "ground_state": {"method": "r²SCAN", "program": "our DFT code", "energy_above_hull_meV_per_atom": 0, "magnetic_order": "none"}, "notes_on_the_results": {"notes": ["Within 1.5 eV of the Fermi level the density of states, per eV and atom and averaged over about 0.1 eV, is highest (1.83) at the lower end of that range. Within 1.5 eV of the Fermi level it is lowest (0.23) at +1.00 eV."]}, "run_times": {"this_property": ["Our DFT code, r²SCAN single point with density of states, 2 runs (11 atoms, 324 k-points, 1,700-point k-mesh for the density of states): 20 to 30 s each on 16 vCPUs (AMD EPYC).", "Of these, the runs added for the analysis of the shells (methods run: r²SCAN) used 8.0 vCPU-minutes.", "Of these, the runs added for the analysis of the Fermi level (methods run: r²SCAN) used 5.3 vCPU-minutes.", "A calculation may also rest on runs that weren't added for it."]}}